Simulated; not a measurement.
{"formula": "Co3Pt5", "space_group": "P4/mmm", "property": "thermal expansion", "method": {"name": "the quasi-harmonic approximation to first order (Grüneisen's relation), by finite displacements in r²SCAN", "program": "The DFT code for the forces and stresses, with our own scripts for the phonons and their sums", "known_error": "In our test of r²SCAN on 24 metals, mostly elements, the mean coefficient near 300 K was typically 10% from the measured one, and nine in ten were within 27%, while along an axis r²SCAN and PBEsol differed by up to 7 × 10⁻⁶/K in seven metals, and by 17 in a layered one."}, "notes": ["The phonons are frozen waves at 3 special wavevectors, in supercells of up to 32 atoms, with the crystal pulled and pushed by up to 0.8%.", "The modes and the stiffness are kept as at 0 K, so above 300 K a real crystal's coefficient usually rises further than these do.", "The full quasi-harmonic approximation, which lets the crystal soften as it swells, is no surer than the first order. Here the full approximation takes each frequency as a straight line in the strain. In our test on seven cubic crystals, a fifth to a third of its rise over the first-order value came from that simplification.", "In our test, a finer set of wavevectors typically moved the Grüneisen parameter of a group of modes by under 0.1, but by up to 0.4, and its mean frequency by up to 6%.", "The listed modes are at the volume of 0 K, and their Grüneisen parameters are for pressure from all sides. A single mode's is less sure than a group's, above all at a low frequency.", "In a metal the axes are much less sure than their mean.", "Left out are defects, melting and other changes of phase, and any anharmonicity beyond the modes' shift with strain.", "The spins are held in their order of 0 K at every temperature, so the change of volume as that order is lost, as in Invar, is left out too, as is their heat capacity.", "Heat's excitation of an ion's low-lying d or f levels isn't calculated, so where such levels are unequally filled the axes can be far off.", "In our test of r²SCAN on magnetic metals, the mean coefficient was 1% too high for Fe, 18% too high for Co, 19% too low for Ni (against values from memory), and 2.4 times the measured one for Cr, which is near its Néel point.", "A mean coefficient is over the directions, and at one temperature unless a range is named. The bulk moduli are Reuss's bound. Those at 0 and 300 K are the static lattice's at those temperatures' volumes, so they have only the softening that comes from swelling. The modes are grouped by frequency, and their Grüneisen parameters are weighted by heat capacity. Those, the thermal pressures and any compliances are at the volume of 0 K with zero-point motion, and the mean coefficient is the thermal pressure over three times the modulus there.", "Wavevectors q are in the reciprocal axes of the conventional cell.", "The values leave out spin–orbit coupling.", "The remaining notes are on the crystal's structure and ground state.", "r²SCAN can give a metal moments that are too large, or that the real one lacks, and can choose the wrong order."], "structure": {"cell": {"a": 2.704, "c": 15.154}, "sites": [["Co", "1a", 0, 0, 0], ["Co", "2h", 0.5, 0.5, 0.3775], ["Pt", "1b", 0, 0, 0.5], ["Pt", "2g", 0, 0, 0.2593], ["Pt", "2h", 0.5, 0.5, 0.1191]], "relaxed_in": "r²SCAN", "starting_structure": "a calculated one from the Alexandria database"}, "values": {"mean_linear_expansion_at_300_K_1e-6_per_K": 11.0, "expansion_by_axis_at_300_K_1e-6_per_K": {"a": 10.5, "b": 10.5, "c": 11.8}, "thermal_pressure_by_axis_at_300_K_MPa_per_K": {"a": 7.8, "b": 7.8, "c": 7.3}, "compliances_at_0_K_per_TPa": {"S11 + S12": 2.7, "S13": -1.44, "S33": 4.71}, "mean_linear_expansion_by_temperature_1e-6_per_K": {"100 K": 8.0, "200 K": 10.4, "300 K": 11.0, "400 K": 11.2, "500 K": 11.3, "700 K": 11.4, "1000 K": 11.5, "1300 K": 11.6}, "mean_linear_expansion_from_300_to_1000_K_1e-6_per_K": 11.4, "fully_quasi_harmonic_expansion_at_300_K_1e-6_per_K": 11.9, "electrons_part_of_expansion_1e-6_per_K": 0.1, "mean_gruneisen_parameter_at_300_K": 2.59, "mean_frequency_by_third_of_the_modes_cm-1": {"lowest": 90, "middle": 145, "highest": 202}, "gruneisen_parameter_by_third_of_the_modes": {"lowest": 2.6, "middle": 2.5, "highest": 2.8}, "part_of_mean_expansion_by_third_of_the_modes_1e-6_per_K": {"lowest": 3.8, "middle": 3.4, "highest": 3.7}, "thermal_pressure_at_300_K_MPa_per_K": 7.6, "zero_point_swelling_percent_of_volume": 0.36, "volume_at_300_K_Å3_per_atom": 14.0, "density_at_300_K_g_per_cm3": 17.08, "static_bulk_modulus_GPa": 234, "bulk_modulus_at_0_K_GPa": 230, "bulk_modulus_at_300_K_GPa": 222, "heat_capacity_at_constant_pressure_at_300_K_J_per_K_mol_atoms": 25.0, "specific_heat_at_300_K_J_per_g_K": 0.174, "electrons_part_of_heat_capacity_J_per_K_mol_atoms": 0.5, "calculated_wavevectors": [{"at": "q = (1/4, 0, 1/2)", "percent_of_zone": 25.0, "modes_as_cm-1_and_gruneisen_parameter": [[55, 2.7], [57, 3.1], [64, 2.8], [66, 2.3], [71, 2.0], [74, 2.5], [77, 3.0], [87, 2.7], [93, 2.6], [112, 2.7], [130, 2.4], [132, 2.5], [134, 2.5], [139, 2.9], [144, 2.7], [163, 2.9], [169, 2.3], [171, 2.66], [178, 3.09], [182, 3.12], [191, 2.87], [227, 2.44], [232, 2.55], [242, 2.4]]}, {"at": "q = (1/4, 1/4, 1/2)", "percent_of_zone": 50.0, "modes_as_cm-1_and_gruneisen_parameter": [[74, 3.1], [83, 2.9], [83, 3.0], [101, 2.5], [102, 2.4], [104, 2.6], [105, 2.4], [118, 2.8], [131, 2.5], [132, 2.1], [136, 2.7], [138, 2.5], [142, 2.2], [151, 2.5], [152, 2.5], [166, 2.7], [177, 2.75], [181, 2.68], [182, 3.38], [184, 3.39], [190, 3.31], [225, 2.67], [232, 2.6], [236, 2.57]]}, {"at": "q = (1/2, 1/4, 1/2)", "percent_of_zone": 25.0, "modes_as_cm-1_and_gruneisen_parameter": [[63, 3.0], [83, 1.2], [90, 2.2], [101, 3.1], [106, 2.7], [127, 2.5], [131, 2.4], [134, 2.4], [138, 2.3], [141, 2.2], [152, 2.8], [153, 2.9], [157, 2.6], [169, 2.3], [170, 2.28], [180, 2.43], [183, 2.37], [183, 2.65], [190, 2.15], [196, 2.83], [197, 2.61], [223, 2.71], [232, 2.47], [234, 2.83]]}]}, "ground_state": {"method": "r²SCAN", "program": "dft", "energy_above_hull_meV_per_atom": 0, "magnetic_order": "ferromagnetic"}, "notes_on_the_results": {"notes": ["The wavevectors were chosen by the learned potential PET-OMat, which gives 12.5 × 10⁻⁶/K for the mean coefficient at 300 K, on a structure that the potential relaxed and DFT didn't. In our tests such a set typically missed a denser one's mean coefficient by 1%, and one time in ten by 4%, and an axis by three times as much.", "No mode at these wavevectors has a negative Grüneisen parameter.", "In DFT the crystal has no imaginary mode at the wavevectors that were calculated for these numbers, near the volume that zero-point motion gives it. The electrons are smeared by 0.25 eV, which can hide an instability that comes from states near the Fermi level. The crystal is stable throughout the zone in the learned potential PET-OMat, on a structure that the potential relaxed and DFT didn't.", "A separate calculation of its harmonic spectrum, by frozen waves, found no imaginary mode at its own wavevectors."]}, "run_times": {"this_property": ["The learned potential PET-OMat, relaxation, and quasi-harmonic phonons in supercells (8-atom unit cell): 98 s on 4 vCPUs (AMD EPYC).", "r²SCAN single point, 16 runs (8 atoms, 784 k-points, spin-polarised): 76 s to 2.2 min each on 4 vCPUs (Intel Xeon), summing to 28 min.", "r²SCAN single point, 44 runs (32 atoms, 72 k-points, spin-polarised): 2.1 to 18 min each on 16 vCPUs, summing to 6.2 h.", "Together these used 101 vCPU-hours."]}}